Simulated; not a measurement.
{"formula": "Sr4ScMoO8", "space_group": "P2/m", "property": "infrared spectrum", "method": {"name": "r²SCAN+U (U = 2.7 eV on Mo), from the harmonic vibrations at Γ and the Born charges, with those charges from Berry phases, and with the electronic permittivity in HSE06", "program": "dft", "known_error": "In our tests of r²SCAN on 200 measured infrared and Raman lines of 41 crystals, half of the frequencies were within 1.6% and nine in ten within 7%, soft ones worst, but no intensity was compared with a measurement; none of those tests was on a magnet."}, "notes": ["In our tests HSE06's electronic permittivity was 5% below the measured one in MnO, and 7 to 25% below PBEsol+U's in four oxides.", "By symmetry, the optical modes are 11Ag + 7Bg, seen in Raman spectra alone; and 8Au + 13Bu, seen in infrared spectra alone.", "Only a few kinds of bond are examined in naming a mode's motion, so it may also stretch others.", "The lines are at their harmonic, transverse frequencies, and a negative one is imaginary. Stability away from Γ wasn't calculated. Intensities are areas, averaged over directions and for a mole of the formula as it's written. A relative one has the largest as 100, and is null where symmetry forbids the line. Brackets give the direction of the field that is absorbed. Only the main shares of the kinetic energy are given.", "The remaining notes are on the crystal's structure and ground state.", "The gap in r²SCAN+U may be too narrow, but a U on Mo or W can also open a gap in a crystal that is really a metal.", "r²SCAN+U can choose the wrong magnetic order, or give one to a crystal that really has none.", "A U can give moments to a compound with one d electron that really has none, as it does the metal SrVO₃, and VO₂, whose ions really pair.", "With a U, an order of the d orbitals can distort a crystal far more than it really does."], "caution": "Some of these results are doubtful; see the notes after them.", "structure": {"cell": {"a": 5.594, "b": 5.672, "c": 6.946, "beta": 113.46}, "sites": [["Sr", "2m", 0.3542, 0, 0.7046], ["Sr", "2n", 0.1491, 0.5, 0.2939], ["Sc", "1a", 0, 0, 0], ["Mo", "1e", 0.5, 0.5, 0], ["O", "2m", 0.1695, 0, 0.3297], ["O", "2n", 0.3419, 0.5, 0.6805], ["O", "4o", 0.2574, 0.2566, 0.9963]], "relaxed_in": "r²SCAN+U (U = 2.7 eV on Mo)", "starting_structure": "a guess, made by putting other elements into another crystal's structure, and relaxing or resizing it with learned potentials"}, "values": {"infrared_active_lines": 21, "strongest_line_cm-1": null, "as_calculated_for_the_unstable_structure": {"strongest_line_cm-1": 360, "its_intensity_km_per_mol": 2877, "total_intensity_km_per_mol": 15654, "highest_polar_longitudinal_frequency_cm-1": 781, "lines": [{"frequency_cm-1": -324, "symmetry": "Bg", "relative_intensity": null, "raman_active": true, "kinetic_energy": "O 100%", "motion": "stretches Mo–O and Sc–O"}, {"frequency_cm-1": -81, "symmetry": "Bg", "relative_intensity": null, "raman_active": true, "kinetic_energy": "O 77%, Sr 23%"}, {"frequency_cm-1": -26, "symmetry": "Bg", "relative_intensity": null, "raman_active": true, "kinetic_energy": "O 99%"}, {"frequency_cm-1": 64, "symmetry": "Au (∥ b)", "relative_intensity": 19, "raman_active": false, "kinetic_energy": "Sr 59%, O 38%"}, {"frequency_cm-1": 67, "symmetry": "Ag", "relative_intensity": null, "raman_active": true, "kinetic_energy": "Sr 55%, O 45%"}, {"frequency_cm-1": 84, "symmetry": "Bu (⊥ b)", "relative_intensity": 3, "raman_active": false, "kinetic_energy": "Sr 82%, O 15%"}, {"frequency_cm-1": 92, "symmetry": "Bg", "relative_intensity": null, "raman_active": true, "kinetic_energy": "Sr 89%"}, {"frequency_cm-1": 100, "symmetry": "Ag", "relative_intensity": null, "raman_active": true, "kinetic_energy": "Sr 98%"}, {"frequency_cm-1": 112, "symmetry": "Au (∥ b)", "relative_intensity": 23, "raman_active": false, "kinetic_energy": "Sr 57%, O 39%"}, {"frequency_cm-1": 121, "symmetry": "Bu (⊥ b)", "relative_intensity": 44, "raman_active": false, "kinetic_energy": "Sr 47%, O 44%"}, {"frequency_cm-1": 128, "symmetry": "Bg", "relative_intensity": null, "raman_active": true, "kinetic_energy": "Sr 80%, O 20%"}, {"frequency_cm-1": 135, "symmetry": "Bu (⊥ b)", "relative_intensity": 0, "raman_active": false, "kinetic_energy": "Sr 92%"}, {"frequency_cm-1": 159, "symmetry": "Ag", "relative_intensity": null, "raman_active": true, "kinetic_energy": "Sr 93%"}, {"frequency_cm-1": 172, "symmetry": "Bu (⊥ b)", "relative_intensity": 16, "raman_active": false, "kinetic_energy": "O 60%, Mo 32%"}, {"frequency_cm-1": 178, "symmetry": "Au (∥ b)", "relative_intensity": 0, "raman_active": false, "kinetic_energy": "O 62%, Mo 21%"}, {"frequency_cm-1": 181, "symmetry": "Ag", "relative_intensity": null, "raman_active": true, "kinetic_energy": "Sr 73%, O 27%"}, {"frequency_cm-1": 186, "symmetry": "Ag", "relative_intensity": null, "raman_active": true, "kinetic_energy": "O 59%, Sr 41%"}, {"frequency_cm-1": 187, "symmetry": "Bu (⊥ b)", "relative_intensity": 19, "raman_active": false, "kinetic_energy": "Sr 39%, Mo 30%, O 29%"}, {"frequency_cm-1": 199, "symmetry": "Bu (⊥ b)", "relative_intensity": 10, "raman_active": false, "kinetic_energy": "O 91%"}, {"frequency_cm-1": 222, "symmetry": "Ag", "relative_intensity": null, "raman_active": true, "kinetic_energy": "O 66%, Sr 34%"}, {"frequency_cm-1": 230, "symmetry": "Bg", "relative_intensity": null, "raman_active": true, "kinetic_energy": "O 94%"}, {"frequency_cm-1": 252, "symmetry": "Au (∥ b)", "relative_intensity": 15, "raman_active": false, "kinetic_energy": "O 83%"}, {"frequency_cm-1": 263, "symmetry": "Bu (⊥ b)", "relative_intensity": 4, "raman_active": false, "kinetic_energy": "Sc 58%, Mo 20%"}, {"frequency_cm-1": 269, "symmetry": "Au (∥ b)", "relative_intensity": 5, "raman_active": false, "kinetic_energy": "O 81%"}, {"frequency_cm-1": 277, "symmetry": "Bu (⊥ b)", "relative_intensity": 40, "raman_active": false, "kinetic_energy": "O 56%, Sc 34%"}, {"frequency_cm-1": 293, "symmetry": "Au (∥ b)", "relative_intensity": 42, "raman_active": false, "kinetic_energy": "O 67%, Sc 25%"}, {"frequency_cm-1": 326, "symmetry": "Ag", "relative_intensity": null, "raman_active": true, "kinetic_energy": "O 95%"}, {"frequency_cm-1": 360, "symmetry": "Bu (⊥ b)", "relative_intensity": 100, "raman_active": false, "kinetic_energy": "O 50%, Sc 27%, Mo 23%"}, {"frequency_cm-1": 367, "symmetry": "Bg", "relative_intensity": null, "raman_active": true, "kinetic_energy": "O 99%"}, {"frequency_cm-1": 412, "symmetry": "Bu (⊥ b)", "relative_intensity": 3, "raman_active": false, "kinetic_energy": "Sc 52%, Mo 30%"}, {"frequency_cm-1": 421, "symmetry": "Au (∥ b)", "relative_intensity": 0, "raman_active": false, "kinetic_energy": "Sc 47%, Mo 32%, O 17%"}, {"frequency_cm-1": 425, "symmetry": "Ag", "relative_intensity": null, "raman_active": true, "kinetic_energy": "O 100%"}, {"frequency_cm-1": 458, "symmetry": "Bu (⊥ b)", "relative_intensity": 0, "raman_active": false, "kinetic_energy": "O 92%", "motion": "stretches Sc–O and Mo–O"}, {"frequency_cm-1": 470, "symmetry": "Bu (⊥ b)", "relative_intensity": 40, "raman_active": false, "kinetic_energy": "O 98%"}, {"frequency_cm-1": 493, "symmetry": "Ag", "relative_intensity": null, "raman_active": true, "kinetic_energy": "O 99%"}, {"frequency_cm-1": 559, "symmetry": "Ag", "relative_intensity": null, "raman_active": true, "kinetic_energy": "O 100%", "motion": "stretches Mo–O"}, {"frequency_cm-1": 618, "symmetry": "Bu (⊥ b)", "relative_intensity": 77, "raman_active": false, "kinetic_energy": "O 94%", "motion": "stretches Mo–O and Sc–O"}, {"frequency_cm-1": 630, "symmetry": "Au (∥ b)", "relative_intensity": 81, "raman_active": false, "kinetic_energy": "O 93%", "motion": "stretches Mo–O and Sc–O"}, {"frequency_cm-1": 853, "symmetry": "Ag", "relative_intensity": null, "raman_active": true, "kinetic_energy": "O 100%", "motion": "stretches Mo–O and Sc–O"}]}}, "ground_state": {"method": "r²SCAN+U", "program": "dft", "energy_above_hull_meV_per_atom": 7, "magnetic_order": "antiferromagnetic", "kind_of_order_is_decided_in_this_method": false}, "notes_on_the_results": {"notes": ["The second strongest line, at 630 cm⁻¹, is 81% as strong as the strongest, so a small error could make them change places. No line or strength counts as a value, since the structure is unstable.", "The Born charges, as means over directions and each element's atoms, are 2.47 for Sr, 4.68 for Sc, 6.40 for Mo and −2.62 for O. A line's dipole needn't follow from the mean Born charges, since their principal values run from −4.83 to −1.50 for O.", "An imaginary frequency means that in r²SCAN+U the crystal would distort along that vibration. Moving the atoms along the vibration at 324i cm⁻¹ would lower the space group to P-1.", "The remaining notes are on the crystal's structure and ground state.", "The crystal's structure is within 0.1 Å of space group Cmmm.", "The crystal's relaxation began in space group Cmmm with 14 atoms in the primitive cell, and didn't keep that symmetry.", "The magnetic order is undecided, since the lowest states are too close to rank with confidence.", "The gap depends on the order: in r²SCAN+U and on the same k-points, another state, with a net moment of 1.0 μB per formula unit, has a gap that is 0.11 eV narrower."]}, "run_times": {"this_property": ["r²SCAN+U finite-difference Γ-point phonons with their ground state (28 atoms, 100 k-points, spin-polarised): 15 min on 16 vCPUs (AMD EPYC).", "r²SCAN+U single point with Berry-phase polarisation, 27 runs (28 atoms, 147 k-points, spin-polarised): 22 s to 3.5 min each on 16 vCPUs (AMD EPYC), summing to 49 min.", "HSE06 single point (28 atoms, 18 k-points, spin-polarised): 5.8 min on 16 vCPUs (AMD EPYC).", "HSE06 DFPT permittivity and Born charges with their ground state (28 atoms, 18 k-points, further k-points of its own for the field's response, spin-polarised): 14 min on 32 vCPUs (AMD EPYC).", "Together these used 26 vCPU-hours."]}}